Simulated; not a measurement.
{"formula": "NaVP2Se6", "space_group": "C2", "property": "effective masses", "method": {"name": "r²SCAN+rVV10 without spin–orbit coupling or phonons, as the bare bands' conductivity masses, averaged over each edge's carriers at 300 K", "program": "The DFT code and BoltzTraP2 26.3.1", "known_error": "We have no test on magnets, whose masses depend strongly on the functional."}, "notes": ["The layers lie in the ab plane.", "A carrier's mass is the harmonic mean over directions.", "The distance to the next band is the least at one k-point, among the states within 0.1 eV of the edge.", "A density-of-states mass is that of one band with both spins which would hold as many carriers.", "The moments are held in their order, which a real crystal may have lost at 300 K. Another order, even of nearly the same energy, can halve or double a heavy mass.", "Coordinates of k are in the reciprocal axes of the conventional cell.", "The remaining notes are on the crystal's structure and ground state.", "Without a U, the gap in r²SCAN+rVV10 of a compound with moments on an open d shell can be several times too narrow.", "r²SCAN+rVV10 can choose the wrong magnetic order, or give one to a crystal that really has none."], "caution": "Some of these results are doubtful; see the notes after them.", "values": {"electron_mass_mₑ": 2.8, "electron_masses_by_direction_mₑ": {"at 5° from the normal to the bc plane": 1.5, "at 5° from c": 3.3, "along b": 10}, "electron_mass_within_layers_mₑ": 2.7, "electron_density_of_states_mass_mₑ": 1.7, "effective_density_of_conduction_states_at_300_K_per_cm3": 5.6e+19, "conduction_bottom_at": "zone-boundary point k = (0, 1, 0)", "distance_to_the_next_conduction_band_of_its_spin_eV": 0.8, "distance_to_the_conduction_bottom_of_the_other_spin_eV": 1.04, "hole_mass_mₑ": 2.7, "hole_masses_by_direction_mₑ": {"at 10° from [10−1]": 1.9, "at 4° from [101]": 2.6, "along b": 5.0}, "hole_mass_within_layers_mₑ": 2.9, "hole_density_of_states_mass_mₑ": 2.7, "effective_density_of_valence_states_at_300_K_per_cm3": 1.1e+20, "valence_top_at": "near k = (0.24, 0, −0.53)", "distance_to_the_next_valence_band_of_its_spin_eV": 0.19, "distance_to_the_valence_top_of_the_other_spin_eV": 0.66}, "structure": {"cell": {"a": 6.445, "b": 11.127, "c": 7.109, "beta": 106.87}, "sites": [["Na", "2a", 0, 0, 0], ["V", "2a", 0, 0.3257, 0], ["P", "4c", 0.0534, 0.6684, 0.1616], ["Se", "4c", 0.205, 0.4925, 0.2512], ["Se", "4c", 0.2219, 0.3201, 0.7472], ["Se", "4c", 0.2538, 0.1953, 0.2535]], "relaxed_in": "r²SCAN+rVV10", "starting_structure": "a calculated one, made by putting other elements into a structure from the Materials Project or the Crystallography Open Database and relaxing it with the learned potential PET-OMat"}, "ground_state": {"method": "r²SCAN+rVV10", "program": "dft", "energy_above_hull_meV_per_atom": 0, "magnetic_order": "ferromagnetic", "kind_of_order_is_decided_in_this_method": false}, "notes_on_the_results": {"notes": ["HSE06 puts the valence top at zone-boundary point k = (0, 1, 0), so the holes' masses may differ from these.", "The gap of these bands, 0.55 eV, is well under HSE06's, 1.78, but HSE06 can overstate the gaps of such compounds, so either may be the nearer.", "The real crystal may be a metal, without these band edges.", "The remaining notes are on the crystal's structure and ground state.", "The magnetic order is undecided, since the lowest states are too close to rank with confidence.", "The gap depends on the order: in r²SCAN+rVV10 and on the same k-points, another state, with opposed spins and no net moment, has a gap that is 0.17 eV wider."]}, "run_times": {"this_property": ["r²SCAN+rVV10 single point with band energies, 6 runs (10 atoms, 192 k-points, spin-polarised): from 29 s (bands at 1 k-point) to 81 s (bands at 320 k-points) on 16 vCPUs, summing to 5.0 min.", "BoltzTraP2, band interpolation and Boltzmann transport (10 atoms, 3 bands, 362 irreducible k-points): 8 s on 4 vCPUs (Intel Xeon).", "Together these used 80 vCPU-minutes."]}}